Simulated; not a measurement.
{"series": "the passivants of one O vacancy (at O50, a vacancy of O) in a stack of amorphous ZrO₂ on amorphous Al₂O₃, by the passivant", "what_changes": "the passivant", "about": "These values are gathered from the members' own records, and the series may have further members that aren't given here. A pair of members is compared in the methods that have both. The methods disagree on it if two put it in opposite orders, each by more than any stated margin, and it's otherwise too close to tell if one is within that margin. Signs are counted likewise. A percentage is null where the mean size is within the margin. Agreement between methods doesn't show that they're right.", "quantities": [{"quantity": "the binding energy against the free atoms or radicals, in eV, with the Fermi level at mid-gap in amorphous ZrO₂", "methods_and_checks": ["Plane-wave PAW DFT, with waves that fade out about a cutoff of 510 eV and end at 561, the one k-point (¼, ¼, ¼) and 0.01 eV of Gaussian smearing. The meta-GGA r²SCAN and the screened hybrid HSE06 each relaxed all the atoms, at a fixed lattice. The learned potential PET-MAD proposed the forms. Each defect is in its lowest held charge, and a group such as OH is whole unless a note says otherwise. A layer's band edges are calculated apart, in the same functional on a k-mesh, and lined up by the potential at its inner atoms. They are the bulk material's, and lack a thin layer's confinement, though a monolayer's are those of the lone sheet. A crystal's have r²SCAN's shift from spin–orbit coupling, which nothing else has, and a glass's lie in the tails of its bands. Against 10 measured activation energies of H₂'s reaction with dangling bonds and of the H's loss, with zero-point terms, HSE06 was 0.35 eV off on average (16% of their size). That missed our marks, but beat predicting no change between like cases. The others' mean misses were: HISS 0.36 eV (17%), r²SCAN 0.39 eV (18%). At the Si and Ge of a channel, its barriers counted from H₂ in the gas were on average 0.33 eV too low (21%), and its energies to free an H atom 0.48 eV too high (18%). Some of the measured barriers count from H₂ dissolved in the oxide, which could move that first error by 0.1 eV (6%) either way. Those are all in Si, SiGe, SiC or SiO₂, and no other material's, passivant's or step's energy was checked. r²SCAN's anharmonic X–H stretches were on average 2.6% from 12 measured ones, some of them on free surfaces. That failed our check, as it did no better between like cases than predicting no change. Against 10 measured levels of dangling bonds at Si and SiC under SiO₂, HSE06 was 0.58 eV off on average (28% of the gap). That failed our check, as it did no better between like cases than predicting no change. On Si its +1/0 levels were on average 0.31 eV too low (28%), and its 0/−1 levels 0.13 eV too high (12%). On SiC those of a C adatom over a second-layer C, which may not be the measured centre, were 2.01 eV too high (62%). Against 46 measured levels of main-group defects in bulk crystals, placed in the middle of such stacks' channels, HSE06 gave a value for 43, and was 0.13 eV off on average (7% of the gap). That missed our marks, but beat predicting no change between like cases. Against 24 measured levels of transition metals placed likewise, HSE06 was 0.18 eV off on average (13% of the gap). That passed our check. Against 9 measured levels in insulators, which are less surely assigned, HSE06 gave a value for 7, and was 0.54 eV off on average (8% of the insulator's calculated gap), mostly too low. That missed our marks, but beat predicting no change between like cases. Against 36 measured valence offsets at insulators, HSE06 was 0.73 eV off on average (36% of their size), mostly too low. That missed our marks, but beat predicting no change between like cases. HSE06's isotropic hyperfine couplings were a median of 22% from 9 measured ones. That missed our marks, but beat predicting no change between like cases."], "members": [{"member": "F", "note": "At mid-gap HSE06 has the charge +2 when bare, and +1 with the passivant.", "HSE06": 4.35, "HISS": 4.4, "r²SCAN": 4.9}, {"member": "H", "note": "At mid-gap HSE06 has the charge +2 when bare, and +3 with the passivant. In HSE06's charge +3 the passivant has left the vacancy's neighbours, and bonds only to O179. That charge's energies and levels are those of the open vacancy with the passivant beside it. In HSE06's charge +2 the passivant has left the vacancy's neighbours, and bonds only to O221. That charge's energies and levels are those of the open vacancy with the passivant beside it."}]}, {"quantity": "the energy that passivation takes up, in eV, with atoms exchanged with their elements and the Fermi level at mid-gap in amorphous ZrO₂"}]}